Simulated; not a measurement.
{"formula": "C5H10Ag2N4S2", "space_group": "P2/c", "property": "band gap under pressure", "method": {"name": "r²SCAN+rVV10, from cells of slightly less and more volume with the shape and atoms relaxed, at 0 K", "program": "dft", "known_error": "In our tests of r²SCAN on nine mostly stiff crystals without moments, the gap's dE/d ln V was on average 1.0 eV from the measured one and its dE/dP 7 meV per GPa, though a soft crystal's error per GPa can be many times that."}, "notes": ["Its molecules, chains or layers are only weakly bound to one another, so the modulus, and any slope per GPa, is rough.", "The remaining notes are on the crystal's structure and ground state.", "r²SCAN+rVV10 puts Cu's and Ag's filled d levels too high, so such a compound's gap is typically 0.6 to 1.1 eV too narrow, and can close."], "caution": "Some of these results are doubtful; see the notes after them.", "structure": {"cell": {"a": 5.809, "b": 6.371, "c": 14.081, "beta": 92.18}, "sites": [["Ag", "4g", 0.3997, 0.2178, 0.0407], ["C", "2e", 0, 0.365, 0.25], ["C", "4g", 0.1102, 0.2158, 0.5694], ["C", "4g", 0.1735, 0.2351, 0.3084], ["N", "4g", 0.0657, 0.254, 0.9704], ["N", "4g", 0.3249, 0.3689, 0.3692], ["H", "4g", 0.0935, 0.4679, 0.2022], ["H", "4g", 0.0866, 0.1252, 0.3546], ["H", "4g", 0.225, 0.4516, 0.4141], ["H", "4g", 0.2803, 0.1423, 0.2619], ["H", "4g", 0.3997, 0.4813, 0.3292], ["S", "4g", 0.357, 0.1659, 0.6248]], "relaxed_in": "r²SCAN+rVV10", "starting_structure": "a measured one from the Crystallography Open Database"}, "values": {"gap_slope_with_pressure_meV_per_GPa": 126, "gap_slope_with_log_volume_eV": -1.93, "least_direct_gap_slope_with_log_volume_eV": -0.24, "hydrostatic_bulk_modulus_GPa": 15.3}, "ground_state": {"method": "r²SCAN+rVV10", "program": "dft", "energy_above_hull_meV_per_atom": 178, "band_gap_eV": 3.5, "magnetic_order": "none"}, "notes_on_the_results": {"notes": ["With 2% less and more volume (steps of 0.02 in ln V), and the shape and atoms relaxed, the pressure changes by +0.33 and −0.28 GPa, which is a bulk modulus of 15.3 GPa. Each 1% of volume changes a by 0.22%, b by 0.24% and c by 0.56%, and the angles too.", "The r²SCAN+rVV10 gap changes by +39 meV when squeezed and by −38 meV when stretched, so dE/d ln V is −1.93 eV and dE/dP is 126.4 meV per GPa.", "The least direct gap changes by +3 meV when squeezed and by −7 meV when stretched, so its dE/d ln V is −0.24 eV and its dE/dP is 15.6 meV per GPa. The two sides differ, so that slope is rough.", "Its elastic constants didn't settle whether the structure is mechanically stable, and these results are for it with its symmetry kept.", "A slope of under 1 eV in the volume is within the method's error, so even its sign is unsure."]}, "run_times": {"this_property": ["r²SCAN+rVV10 relaxation in a fixed cell, 9 runs (46 atoms, 72 k-points): from 20 s (1 step) to 70 s (7 steps) on 16 vCPUs (AMD EPYC), summing to 6.2 min.", "r²SCAN+rVV10 single point with band energies, 3 runs (46 atoms, bands at 48 k-points): from 15 s to 17 s (both of those: 24 k-points) on 16 vCPUs (AMD EPYC), summing to 48 s.", "Together these used 1.9 vCPU-hours."]}}